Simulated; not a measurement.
{"formula": "C30H20Cd3N14S12", "space_group": "P-1", "property": "band gap", "method": {"name": "HSE06, without phonons or spin–orbit coupling, but for the values that name the coupling", "program": "dft", "known_error": "In our tests on 150 semiconductors to which it gave 1 to 4 eV, HSE06 missed the measured gap by 0.3 eV on average, and was up to about 1 eV too narrow in ionic ones."}, "notes": ["Coordinates of k are in the reciprocal axes of the conventional cell."], "values": {"band_gap_eV": 2.9, "gap_type": "direct", "valence_top_at": "zone-boundary point k = (0.5, 0.5, 0)", "conduction_bottom_at": "zone-boundary point k = (0.5, 0.5, 0)", "least_direct_gap_eV": 2.9, "band_gap_with_spin_orbit_eV": 2.9}, "structure": {"cell": {"a": 5.705, "b": 10.752, "c": 17.448, "alpha": 88.85, "beta": 86.14, "gamma": 89.02}, "sites": [["Cd", "1a", 0, 0, 0], ["Cd", "2i", 0.1105, 0.6493, 0.425], ["C", "2i", 0.0392, 0.1147, 0.3611], ["C", "2i", 0.038, 0.9784, 0.2297], ["C", "2i", 0.1286, 0.9737, 0.6477], ["C", "2i", 0.2075, 0.1369, 0.3007], ["C", "2i", 0.2096, 0.0661, 0.2346], ["C", "2i", 0.2352, 0.7266, 0.946], ["C", "2i", 0.2316, 0.3483, 0.1819], ["C", "2i", 0.2353, 0.4353, 0.123], ["C", "2i", 0.3728, 0.5118, 0.587], ["C", "2i", 0.3527, 0.7447, 0.2672], ["C", "2i", 0.404, 0.2023, 0.5362], ["C", "2i", 0.4135, 0.5621, 0.7773], ["C", "2i", 0.422, 0.4765, 0.8366], ["C", "2i", 0.4097, 0.3488, 0.2332], ["C", "2i", 0.4893, 0.8814, 0.0671], ["N", "2i", 0.1261, 0.0382, 0.7126], ["N", "2i", 0.2146, 0.2449, 0.5319], ["N", "2i", 0.2482, 0.6388, 0.9866], ["N", "2i", 0.3059, 0.9327, 0.0729], ["N", "2i", 0.4039, 0.5207, 0.1156], ["N", "2i", 0.4412, 0.5339, 0.4103], ["N", "2i", 0.4688, 0.2029, 0.7374], ["H", "2i", 0.0288, 0.9197, 0.1804], ["H", "2i", 0.0355, 0.1667, 0.4136], ["H", "2i", 0.0913, 0.2817, 0.1862], ["H", "2i", 0.1055, 0.4398, 0.0804], ["H", "2i", 0.2568, 0.1053, 0.7198], ["H", "2i", 0.2685, 0.993, 0.6043], ["H", "2i", 0.2712, 0.5591, 0.7393], ["H", "2i", 0.2945, 0.4037, 0.8472], ["H", "2i", 0.3395, 0.0781, 0.1869], ["H", "2i", 0.3925, 0.5821, 0.0691], ["S", "2i", 0.1104, 0.5759, 0.5861], ["S", "2i", 0.0989, 0.674, 0.274], ["S", "2i", 0.2131, 0.8483, 0.8889], ["S", "2i", 0.257, 0.1919, 0.9408], ["S", "2i", 0.3358, 0.8608, 0.4583], ["S", "2i", 0.4212, 0.2501, 0.3137]], "relaxed_in": "r²SCAN+rVV10", "starting_structure": "a measured one from the Crystallography Open Database"}, "ground_state": {"method": "r²SCAN+rVV10", "program": "dft", "energy_above_hull_meV_per_atom": 249, "band_gap_eV": 2.15, "magnetic_order": "none"}, "notes_on_the_results": {"notes": ["Spin–orbit coupling doesn't change the gap in r²SCAN on this structure, and so is taken not to change HSE06's."]}, "run_times": {"this_property": ["HSE06 single point with band energies (79 atoms, 6 k-points, bands at 6 k-points): 54 s on 32 vCPUs (AMD EPYC).", "r²SCAN single point, 2 runs (79 atoms): 14 s (12 k-points) and 28 s (42 k-points) on 16 vCPUs (AMD EPYC).", "r²SCAN single point with band energies, 2 runs (79 atoms, 12 k-points): 29 s (bands at 24 k-points) and 40 s (bands at 30 k-points) on 16 vCPUs (AMD EPYC).", "r²SCAN+SOC single point with band energies (79 atoms, 12 k-points, with a search for the band edges over many further k-points): 61 s on 16 vCPUs (AMD EPYC).", "Together these used 75 vCPU-minutes.", "Of these, the runs added for a study of the band edges with spin–orbit coupling (methods run: r²SCAN, r²SCAN+SOC) used 46 vCPU-minutes.", "A calculation may also rest on runs that weren't added for it."]}}